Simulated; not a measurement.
{"formula": "CaNi(SeO4)2", "space_group": "R-3", "property": "band gap", "method": {"name": "HSE06, without phonons or spin–orbit coupling", "program": "dft", "known_error": "In our tests on 44 magnetic insulators of 3d metals, HSE06 missed the measured gap, mostly an edge of absorption, by 0.7 eV on average, and was usually too wide."}, "notes": ["The least direct gap is taken within one spin.", "Excitations within a partly filled d shell can absorb light far below this gap.", "Coordinates of k are in the reciprocal axes of the conventional cell.", "The remaining notes are on the crystal's structure and ground state.", "r²SCAN+U can choose the wrong magnetic order, or give one to a crystal that really has none."], "caution": "The crystal's structure or ground state is in some doubt; see the notes after the results.", "structure": {"cell": {"a": 4.87, "c": 21.099}, "sites": [["Ca", "3a", 0, 0, 0], ["Ni", "3b", 0, 0, 0.5], ["Se", "6c", 0, 0, 0.2465], ["O", "6c", 0, 0, 0.3246], ["O", "18f", 0.0046, 0.3282, 0.7748]], "relaxed_in": "r²SCAN+U (U = 2.4 eV on Ni)", "starting_structure": "a calculated one from the Alexandria database"}, "values": {"band_gap_eV": 5.0, "gap_type": "indirect", "valence_top_at": "zone-boundary point k = (0.5, 0, 0.5)", "conduction_bottom_at": "Γ", "least_direct_gap_eV": 5.28, "least_direct_gap_at": "Γ", "sizes_of_the_largest_moments_within_atomic_spheres_μB": {"Ni": 1.75}}, "ground_state": {"method": "r²SCAN+U", "program": "dft", "energy_above_hull_meV_per_atom": 91, "band_gap_eV": 3.81, "magnetic_order": "ferromagnetic", "kind_of_order_is_decided_in_this_method": false}, "notes_on_the_results": {"notes": ["Both edges belong to the majority spin.", "The remaining notes are on the crystal's structure and ground state.", "The magnetic order is undecided, since the lowest states are too close to rank with confidence.", "The gap depends on the order: in r²SCAN+U and on the same k-points, another state, with opposed spins and no net moment, has a gap that is 0.06 eV wider."]}, "run_times": {"this_property": ["HSE06 single point (12 atoms, 32 k-points, spin-polarised): 15 s on 16 vCPUs (AMD EPYC)."]}}